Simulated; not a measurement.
{"formula": "Ca3Au2Si4", "space_group": "C2/m", "property": "optical response and colour of a metal", "method": {"name": "r²SCAN", "program": "dft", "known_error": "In our tests on 21 metals, its reflectance near 633 nm missed the measured one by 4 percentage points in the median, but by 19 to 28 in copper, TiN and AuAl₂, and in an earlier test by 38 in VN."}, "notes": ["The spectrum is that of independent particles, without local fields or spin–orbit coupling. The free electrons' damping isn't calculated, but taken as 0.1 eV. The transitions between bands are smeared by 0.1 eV, and their lifetimes, which would smooth peaks and dips, are left out.", "A reflectance is a flat surface's at normal incidence, and the colour is that of its mirror reflection in daylight. They and ε are means over polarisations. The film is free-standing and has that mean ε, and the sunlight is AM1.5G. The sphere is far smaller than the wavelength, and a value for a range is a mean over photon energy.", "r²SCAN puts the filled d bands of Au too high, so any transitions from them begin too low, in a true metal by some tenths of an eV.", "The lowest plasmon is taken as the first energy at which ε₁ rises through zero with an ε₂ under 2, or under 5 if that zero is sharp. The strongest peak of energy loss can lie far higher. Over 8 eV ε₁ often grazes zero, so the plasmon can be many eV wide, and another zero could have counted. Its energy hasn't been tested against measurement."], "structure": {"cell": {"a": 11.34, "b": 4.095, "c": 8.478, "beta": 99.34}, "sites": [["Ca", "2a", 0, 0, 0], ["Ca", "4i", 0.3341, 0, 0.3334], ["Au", "4i", 0.3895, 0, 0.7227], ["Si", "4i", 0.0515, 0, 0.3939], ["Si", "4i", 0.2778, 0, 0.9421]], "relaxed_in": "r²SCAN", "starting_structure": "a calculated one from the Alexandria database"}, "values": {"unscreened_plasma_energy_of_free_electrons_eV": 3.72, "least_unscreened_plasma_energy_over_polarisations_eV": 2.08, "polarisation_of_plasmon_and_onset": "in the direction in which the crystal conducts best", "lowest_plasmon_eV": 13.61, "interband_onset_eV": null, "reflectance_percent": {"450 nm": 40, "550 nm": 42, "633 nm": 42, "650 nm": 41}, "permittivity_at_633_nm": {"ε1": 6.2, "ε2": 13}, "interband_ε2": {"0.5 eV": 25, "0.75 eV": 22, "1 eV": 15, "1.25 eV": 11, "1.5 eV": 7.8, "2 eV": 13, "3 eV": 11, "5 eV": 6.9}, "colour_CIELAB": {"L*": 71, "a*": -1, "b*": 2, "C*": 2}, "sunlight_absorbed_by_an_opaque_piece_percent": 55, "daylight_through_a_10_nm_film_percent": 32, "width_of_hyperbolic_range_eV": 0.0, "absorption_of_a_small_sphere_in_water_um2_per_um3": {"400 to 700 nm": 14, "700 to 1350 nm": 8.4}, "mean_interband_ε2_from_800_to_2500_nm": 16}, "ground_state": {"method": "r²SCAN", "program": "dft", "energy_above_hull_meV_per_atom": 33, "magnetic_order": "none"}, "notes_on_the_results": {"notes": ["The free electrons' plasma energy is 3.72 eV (4.9 along b, 3.7 at 37° from c and 2.1 at 46° from a). The plasmon is given for light polarised in the direction in which the crystal conducts best. That polarisation's ε₁ first rises through zero at 1.48 eV, but with an ε₂ of 10 that is too damped to count as a plasmon. The lowest zero that is sharp, or has little loss, is the plasmon at 13.61 eV.", "Up to 8 eV, the mean ε₂ of the transitions between bands has a local peak of 15 at 2.3 eV. For light polarised in the direction in which the crystal conducts best, the ε₂ of the transitions between bands is already over 1 at 0.3 eV, the lowest energy that is looked at, so no onset is given. A clear window, in which it stays under 1 just above the plasmon, is looked for only where the plasmon lies under 5 eV.", "At 633 nm, by axis, ε is 0.12 + 16i along b, 6.2 + 6.9i at 37° from a and 12 + 16i at 28° from c. Depending on the polarisation, the reflectance runs from 30 to 50%, a contrast of 20 points.", "Between 0.5 and 5 eV, a small sphere of it in water absorbs with its most prominent peak at 1.36 eV, where its cross-section for each volume is 12 μm² per μm³ and ε is −4.7 + 11i for the polarisation that absorbs most. By 5 eV that cross-section has risen further, to 71. The sphere's plasmon needs ε₁ near −3.5 and a small ε₂.", "From 3.31 eV to 6.59 eV, ε₁ is negative for one polarisation and positive for another, and that is the widest of several such stretches. But to count as hyperbolic it has to be larger in size than ε₂ in both, and no such range is 0.05 eV wide. Within that stretch it comes nearest at 4.56 eV, where ε is −4.3 + 8.0i at 28° from c and 4.6 + 7.7i at 38° from a."]}, "run_times": {"this_property": ["r²SCAN single point with independent-particle optics (9 atoms, 384 k-points, 114 bands, k·p interpolation between the k-points): 46 s on 16 vCPUs (AMD EPYC)."]}}